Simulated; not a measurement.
{"formula": "YCu3Ga4", "space_group": "P4/mmm", "property": "Bader charges", "method": {"name": "r²SCAN, with Bader's analysis of the density", "program": "our DFT code", "known_error": "In our tests on over 100 crystals, our DFT code's and VASP's mean charges of an element differed by 0.01 e in the median, and by about 0.3 e at most, in perchlorates, where our DFT code's match a calculation with all the electrons."}, "notes": ["Sites are numbered by element in the order of the structure's list, and are given only where an element's atoms differ by 0.05 e or more.", "A Bader charge is not an oxidation state: in a salt it's usually smaller, and in an alloy it also counts how the atoms share the space.", "Our own script averages the atoms' charges, and gives any maximum of the density on a bond between two like atoms of a non-metal or metalloid to those atoms.", "Electrons between the atoms, as in an electride, count as an atom's unless the density has a maximum there."], "values": {"mean_charges_e": {"Y": 1.74, "Cu": -0.66, "Ga": 0.06}, "charges_of_unlike_sites_e": {"Cu1": -0.5, "Cu2": -0.74}, "mean_basin_volumes_Å3": {"Y": 16.0, "Cu": 16.3, "Ga": 16.6}}, "structure": {"cell": {"a": 4.039, "c": 8.035}, "sites": [["Y", "1a", 0, 0, 0], ["Cu", "1b", 0, 0, 0.5], ["Cu", "2h", 0.5, 0.5, 0.1465], ["Ga", "4i", 0, 0.5, 0.3217]], "relaxed_in": "r²SCAN", "starting_structure": "a calculated one from the Alexandria database"}, "ground_state": {"method": "r²SCAN", "program": "our DFT code", "energy_above_hull_meV_per_atom": 77, "magnetic_order": "none"}, "run_times": {"this_property": ["Our DFT code, r²SCAN single point with Bader charges (8 atoms, 648 k-points): 19 s on 4 vCPUs (AMD EPYC)."]}}